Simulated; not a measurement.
{"material": "Fm-3m Rh(100) on C2/m CuAl(001)", "family": "joints between two conductors", "design": {"substrate": "CuAl", "film": "Rh", "fit": 1}, "method": "One abrupt interface between two stoichiometric slabs in vacuum, at 0 K, with the film strained to the substrate. Indices are on the axes of each space group's standard setting. Each crystal was relaxed beforehand in r²SCAN+rVV10 in VASP. The learned potential PET-MAD ranked its faces and endings, and with D3 chose the arrangement, and but for magnetic metals and some other magnets set the film's thinning and inner displacements and each slab's far face, which DFT holds as they are. r²SCAN+rVV10 in our DFT code (PAW, 480 eV, dipole correction) relaxed up to 6 Å on each side of the interface, and the same atoms of each slab alone, for up to three pairs of endings. The values are those of the pair with the highest work of separation less the cost of its two cuts, which is the potential's less what the bare slabs gain in DFT.", "check_against_measurements": {"summary": "The works were compared with published values for 30 pairs. The 6 pairs of solid elements, whose values rest on estimated surface energies, were 0.27 J/m² off (root mean square), but the 24 of a metal on a carbide, nitride or boride, mostly measured as liquid drops and then raised by 28% (the median by which the solid metals' calculated surface energies exceed their liquids' measured surface tensions), were 1.3 J/m² too high on average, and their differences hardly beat predicting none (1.15 against 1.26 J/m²). The work functions of 41 faces, nearly all of elements, were 0.31 eV off, and 0.11 eV too low on average. Works between other compounds, and the distance, are unchecked. About a fifth of the library was added after this comparison: most of its magnets, ordered alloys and semimetals, every crystal of over 24 atoms, and those with Pr, Nd or a noble gas.", "properties": {"work of separation": {"bar": "missed, with an error in a change of 1.18 J/m², against a bar of 0.45 and 1.44 for predicting no change", "least_change_taken_as_resolved": "1.45 J/m²"}, "contact potential": {"bar": "missed, with an error in a change of 0.41 eV, against a bar of 0.30 and 0.82 for predicting no change", "least_change_taken_as_resolved": "0.45 eV"}}}, "warnings": ["Nothing tests how far the two crystals would react in time, or whether this interface could be grown. Other faces, endings or oxygen contents can give very different values."], "caution": "Some of these results are doubtful; see the notes after them.", "substrate": {"formula": "CuAl", "space_group": "C2/m", "lattice_lengths_A": [11.932, 4.062, 6.834], "face": "(001)", "cells_in_the_ending": 1, "outer_planes_before_relaxing": "Cu₂, Al₂ at 1.4 Å, Al at 1.7 Å, Cu₂ at 3.0 Å", "on_the_relaxed_bare_face": "each element's outermost atom lies at a depth of 0.0 Å for Cu and 1.1 Å for Al", "bare_work_function_eV": 4.47}, "film": {"formula": "Rh", "space_group": "Fm-3m", "lattice_lengths_A": [3.795, 3.795, 3.795], "face": "(100)", "cells_in_the_ending": 1, "outer_planes_before_relaxing": "Rh, Rh at 1.9 Å", "note": "The lattice lengths are the unstrained crystal's, and the bare levels the strained film's.", "bare_work_function_eV": 5.17}, "fit": "10 cells of Rh(100) on 3 of CuAl(001), with [021] along [1-30], in 72.7 Å² and 160 atoms; the film is strained by +1.6% and −0.6% in the plane and −0.3% along its normal", "values": {"work_of_separation_J_per_m2": 4.73, "shortest_distance_across_A": 2.34, "contact_potential_eV": 0.7}, "standard_errors": {"work_of_separation_J_per_m2": 0.07, "contact_potential_eV": 0.23, "shortest_distance_across_A": 0.01}, "definitions": {"work_of_separation_J_per_m2": "The energy to part the interface into two relaxed slabs, with the film still strained.", "shortest_distance_across_A": "The shortest distance between an atom of the substrate and one of the film.", "contact_potential_eV": "The film's work function less the substrate's, on the bare faces that join.", "standard_errors": "Rough allowances for tied endings, a field in a slab, charge in r²SCAN's bands or a semimetal's gap on the k-mesh. They aren't statistical, and leave out the method's own error."}, "search": ["the learned potential PET-MAD, with D3's dispersion, relaxed 30 placings of 3 pairs of endings, and has a work of separation of 4.92 J/m² for this one", "CuAl ends, before relaxing and in one cell of its face, in Cu₂, Al₂ at 1.4 Å, Al at 1.7 Å, Cu₂ at 3.0 Å"], "other_endings": ["in the same DFT with CuAl ending in CuAl₂, Cu₂ at 1.3 Å, Al₂ at 2.7 Å, which ranks 0.14 J/m² behind: contact potential +1.16 eV and work of separation 4.60 J/m², with a bare work function of 4.01 eV for CuAl and Rh–Al nearest across (its joined cell's furthest atom, of Al, moved 1.98 Å; less sure, for a rearranged joined cell)", "in the same DFT with CuAl ending in Cu₂, CuAl₂ at 1.3 Å, Cu₂ at 2.7 Å, which ranks 0.55 J/m² behind: contact potential +0.36 eV and work of separation 4.30 J/m², with a bare work function of 4.81 eV for CuAl and Rh–Al nearest across (its joined cell's furthest atom, of Cu, moved 2.40 Å; less sure, for a rearranged joined cell)", "another pair of endings ties with the first, in this ranking or in the potential's alone, so its values could have come first"], "bonding": "shortest distance across 2.34 Å (Rh–Al, the film's atom first); contacts within 1.17 times their covalent radii and 0.7 Å of both atoms' shortest: Rh–Al 30.3 per nm² at 2.34–2.82 Å, Rh–Cu 23.4 per nm² at 2.45–2.85 Å", "structure": {"cell_A": [[6.093, 5.966, 0.0], [-6.093, 5.966, 0.0], [0.0, 0.0, 40.96]], "symbols": "Al Cu Al Cu Cu Al Al Al Cu Cu Al Cu Al Cu Cu Al Al Al Cu Cu Al Cu Al Cu Cu Al Al Al Cu Cu Al Cu Al Cu Cu Al Al Al Cu Cu Al Cu Al Cu Cu Al Al Al Cu Cu Al Cu Al Cu Cu Al Al Al Cu Cu Al Cu Al Cu Cu Al Al Al Cu Cu Al Cu Al Cu Cu Al Al Al Cu Cu Al Cu Al Cu Cu Al Al Al Cu Cu Rh Rh Rh Rh Rh Rh Rh Rh Rh Rh Rh Rh Rh Rh Rh Rh Rh Rh Rh Rh Rh Rh Rh Rh Rh Rh Rh Rh Rh Rh Rh Rh Rh Rh Rh Rh Rh Rh Rh Rh Rh Rh Rh Rh Rh Rh Rh Rh Rh Rh Rh Rh Rh Rh Rh Rh Rh Rh Rh Rh Rh Rh Rh Rh Rh Rh Rh Rh Rh Rh", "substrate_atoms": 90, "positions_from_the_learned_potential_A": [[-0.01, 7.65, 6.56], [2.02, 6.26, 6.56], [-4.07, 4.88, 6.7], [2.03, 8.46, 7.71], [-0.0, 10.0, 7.75], [2.03, 6.15, 9.05], [-0.0, 8.17, 9.29], [-4.07, 4.18, 9.54], [-0.0, 6.29, 10.75], [2.03, 7.9, 10.79], [-0.0, 11.54, 12.04], [-4.06, 4.13, 12.07], [0.0, 8.65, 12.09], [0.0, 6.32, 13.35], [2.03, 7.95, 13.41], [-4.06, 4.07, 14.66], [2.03, 6.08, 14.87], [-0.0, 8.09, 15.09], [-0.0, 10.17, 16.33], [-4.06, 5.84, 16.4], [2.0, 9.54, 17.4], [0.05, 8.04, 17.61], [2.07, 6.37, 17.62], [0.2, 10.2, 19.33], [-4.05, 5.8, 18.96], [-0.92, 8.12, 19.84], [-4.19, 4.92, 21.46], [2.08, 8.15, 19.5], [0.85, 8.65, 21.49], [-1.53, 9.91, 21.28], [-4.07, 7.65, 6.56], [-2.04, 6.26, 6.56], [4.06, 4.88, 6.7], [-2.04, 8.46, 7.71], [2.03, 4.04, 7.75], [-2.03, 6.15, 9.05], [2.03, 2.21, 9.29], [4.06, 4.18, 9.54], [-4.06, 6.29, 10.75], [-2.03, 7.9, 10.79], [2.03, 5.57, 12.04], [4.06, 4.13, 12.07], [2.03, 2.68, 12.09], [-4.06, 6.32, 13.35], [-2.03, 7.95, 13.41], [4.06, 4.07, 14.66], [-2.03, 6.08, 14.87], [2.03, 2.12, 15.09], [2.03, 4.2, 16.33], [4.06, 5.84, 16.4], [-1.97, 9.63, 17.8], [2.03, 2.04, 17.7], [-2.02, 6.57, 17.67], [2.06, 4.2, 19.02], [3.87, 5.81, 19.46], [1.32, 1.98, 20.39], [2.19, 4.79, 21.46], [-2.08, 5.84, 20.32], [-2.68, 7.76, 21.48], [0.07, 4.09, 20.4], [4.06, 7.65, 6.56], [-0.01, 0.29, 6.56], [-0.01, 4.88, 6.7], [-0.0, 2.49, 7.71], [-2.04, 4.04, 7.75], [-0.0, 0.19, 9.05], [-2.03, 2.21, 9.29], [-0.0, 4.18, 9.54], [4.06, 6.29, 10.75], [-0.0, 1.93, 10.79], [-2.03, 5.57, 12.04], [-0.0, 4.13, 12.07], [-2.03, 2.68, 12.09], [4.06, 6.32, 13.35], [-0.0, 1.99, 13.41], [-0.0, 4.07, 14.66], [-0.0, 0.11, 14.87], [-2.03, 2.12, 15.09], [-2.03, 4.2, 16.33], [-0.0, 5.84, 16.4], [-0.01, 3.5, 17.82], [3.98, 7.96, 17.59], [-0.1, 0.5, 17.97], [-2.19, 4.07, 18.85], [0.12, 6.02, 19.03], [3.19, 7.41, 21.68], [-0.1, 6.32, 21.69], [5.6, 6.17, 21.43], [-1.17, 2.01, 19.86], [-1.95, 3.7, 21.42], [2.68, 9.23, 34.4], [-4.03, 5.06, 32.61], [-4.64, 6.85, 30.72], [-4.03, 5.06, 28.84], [-4.64, 6.85, 26.95], [-4.05, 5.11, 25.06], [-4.68, 6.94, 22.88], [-0.98, 2.07, 34.4], [-1.59, 3.86, 32.61], [-2.2, 5.65, 30.72], [-1.59, 3.87, 28.84], [-2.2, 5.65, 26.95], [-1.59, 3.89, 25.04], [-2.22, 5.68, 22.99], [-4.63, 6.85, 34.4], [0.85, 2.67, 32.61], [0.24, 4.46, 30.72], [0.85, 2.67, 28.84], [0.23, 4.46, 26.95], [0.87, 2.64, 25.05], [0.26, 4.37, 23.11], [1.46, 6.85, 34.4], [0.85, 8.64, 32.61], [0.24, 10.43, 30.72], [0.85, 8.64, 28.84], [0.23, 10.44, 26.96], [0.83, 8.64, 25.12], [0.22, 10.46, 23.23], [3.9, 5.65, 34.4], [3.28, 7.44, 32.61], [2.68, 9.23, 30.72], [3.28, 7.44, 28.84], [2.68, 9.25, 26.95], [3.35, 7.44, 25.11], [2.62, 9.25, 23.31], [0.24, 10.43, 34.4], [5.72, 6.25, 32.61], [-0.98, 2.08, 30.72], [5.72, 6.25, 28.84], [-0.97, 2.09, 26.96], [5.75, 6.28, 25.05], [-0.99, 2.08, 23.14], [0.24, 4.46, 34.4], [-0.37, 6.25, 32.61], [-0.98, 8.04, 30.72], [-0.37, 6.25, 28.84], [-0.99, 8.02, 26.96], [-0.41, 6.22, 25.06], [-0.95, 8.09, 23.26], [2.68, 3.27, 34.4], [2.07, 5.06, 32.61], [1.46, 6.85, 30.72], [2.07, 5.06, 28.84], [1.46, 6.85, 26.95], [2.04, 5.04, 25.11], [1.5, 6.82, 23.31], [-0.98, 8.04, 34.4], [-1.59, 9.83, 32.61], [3.89, 5.65, 30.72], [-1.59, 9.83, 28.84], [3.9, 5.66, 26.96], [-1.6, 9.83, 25.13], [3.89, 5.61, 23.19], [-2.2, 5.65, 34.4], [-2.81, 7.44, 32.61], [2.68, 3.27, 30.72], [-2.81, 7.44, 28.84], [2.67, 3.25, 26.96], [-2.81, 7.39, 25.05], [2.69, 3.27, 23.31]], "relaxed_positions_A": [[-0.01, 7.65, 6.56], [2.02, 6.26, 6.56], [-4.07, 4.88, 6.7], [2.03, 8.46, 7.71], [-0.0, 10.0, 7.75], [2.03, 6.15, 9.05], [-0.0, 8.17, 9.29], [-4.07, 4.18, 9.54], [-0.0, 6.29, 10.75], [2.03, 7.9, 10.79], [0.0, 11.54, 12.04], [-4.06, 4.13, 12.07], [0.0, 8.65, 12.09], [0.0, 6.32, 13.35], [2.03, 7.95, 13.41], [-4.06, 4.07, 14.66], [2.03, 6.08, 14.87], [0.0, 8.09, 15.09], [0.0, 10.17, 16.33], [-4.06, 5.84, 16.4], [1.99, 9.63, 17.49], [0.06, 8.05, 17.62], [2.08, 6.32, 17.68], [0.2, 10.21, 19.42], [-4.05, 5.81, 19.0], [-0.9, 8.11, 19.89], [-4.18, 4.94, 21.57], [2.11, 8.15, 19.54], [0.86, 8.65, 21.55], [-1.51, 9.91, 21.37], [-4.07, 7.65, 6.56], [-2.04, 6.26, 6.56], [4.06, 4.88, 6.7], [-2.04, 8.46, 7.71], [2.03, 4.04, 7.75], [-2.03, 6.15, 9.05], [2.03, 2.21, 9.29], [4.06, 4.18, 9.54], [-4.06, 6.29, 10.75], [-2.03, 7.9, 10.79], [2.03, 5.57, 12.04], [4.06, 4.13, 12.07], [2.03, 2.68, 12.09], [-4.06, 6.32, 13.35], [-2.03, 7.95, 13.41], [4.06, 4.07, 14.66], [-2.03, 6.08, 14.87], [2.03, 2.12, 15.09], [2.03, 4.2, 16.33], [4.06, 5.84, 16.4], [-1.97, 9.67, 17.85], [2.03, 2.05, 17.7], [-2.03, 6.56, 17.68], [2.06, 4.19, 19.07], [3.88, 5.81, 19.53], [1.36, 1.98, 20.45], [2.2, 4.79, 21.53], [-2.09, 5.83, 20.36], [-2.65, 7.74, 21.56], [0.08, 4.1, 20.44], [4.06, 7.65, 6.56], [-0.01, 0.29, 6.56], [-0.01, 4.88, 6.7], [-0.0, 2.49, 7.71], [-2.04, 4.04, 7.75], [-0.0, 0.19, 9.05], [-2.03, 2.21, 9.29], [-0.0, 4.18, 9.54], [4.06, 6.29, 10.75], [-0.0, 1.93, 10.79], [-2.03, 5.57, 12.04], [0.0, 4.13, 12.07], [-2.03, 2.68, 12.09], [4.06, 6.32, 13.35], [0.0, 1.99, 13.41], [0.0, 4.07, 14.66], [0.0, 0.11, 14.87], [-2.03, 2.12, 15.09], [-2.03, 4.2, 16.33], [0.0, 5.84, 16.4], [0.0, 3.5, 17.85], [3.98, 7.96, 17.6], [-0.1, 0.49, 18.03], [-2.14, 4.08, 18.87], [0.06, 5.99, 19.01], [3.21, 7.42, 21.75], [-0.12, 6.31, 21.77], [5.62, 6.19, 21.51], [-1.17, 2.02, 19.91], [-1.92, 3.71, 21.49], [2.69, 9.23, 34.48], [-4.01, 5.05, 32.69], [-4.62, 6.84, 30.8], [-4.01, 5.05, 28.91], [-4.63, 6.84, 27.03], [-4.03, 5.1, 25.14], [-4.67, 6.93, 22.97], [-0.97, 2.07, 34.48], [-1.58, 3.86, 32.69], [-2.19, 5.65, 30.8], [-1.58, 3.86, 28.91], [-2.19, 5.64, 27.02], [-1.57, 3.88, 25.14], [-2.2, 5.67, 23.11], [-4.62, 6.84, 34.48], [0.86, 2.66, 32.69], [0.25, 4.45, 30.8], [0.86, 2.66, 28.91], [0.25, 4.46, 27.03], [0.88, 2.65, 25.15], [0.29, 4.36, 23.17], [1.47, 6.84, 34.48], [0.86, 8.63, 32.69], [0.25, 10.42, 30.8], [0.86, 8.63, 28.91], [0.25, 10.43, 27.03], [0.85, 8.64, 25.2], [0.23, 10.45, 23.32], [3.91, 5.65, 34.48], [3.3, 7.44, 32.69], [2.69, 9.23, 30.8], [3.3, 7.44, 28.91], [2.69, 9.24, 27.02], [3.35, 7.44, 25.18], [2.64, 9.24, 23.39], [0.25, 10.42, 34.48], [5.73, 6.24, 32.69], [-0.97, 2.07, 30.8], [5.73, 6.24, 28.91], [-0.96, 2.08, 27.03], [5.76, 6.27, 25.13], [-0.98, 2.07, 23.24], [0.25, 4.45, 34.48], [-0.36, 6.24, 32.69], [-0.97, 8.03, 30.8], [-0.36, 6.24, 28.91], [-0.98, 8.01, 27.03], [-0.39, 6.22, 25.14], [-0.94, 8.08, 23.35], [2.69, 3.26, 34.48], [2.08, 5.05, 32.69], [1.47, 6.84, 30.8], [2.08, 5.05, 28.91], [1.47, 6.84, 27.03], [2.06, 5.03, 25.18], [1.51, 6.81, 23.37], [-0.97, 8.03, 34.48], [-1.58, 9.82, 32.69], [3.91, 5.65, 30.8], [-1.58, 9.82, 28.91], [3.91, 5.65, 27.03], [-1.59, 9.82, 25.21], [3.91, 5.6, 23.26], [-2.18, 5.65, 34.48], [-2.8, 7.44, 32.69], [2.69, 3.26, 30.8], [-2.8, 7.44, 28.91], [2.68, 3.25, 27.03], [-2.8, 7.39, 25.13], [2.71, 3.26, 23.37]], "largest_force_eV_per_A": 0.016}, "notes_on_the_results": {"warnings": ["The joined cell has rearranged, moving an atom of Al in CuAl by 2.6 Å, and another search could end elsewhere."]}, "run_times": ["structure search with the learned potential PET-MAD and D3 (160 atoms): 387 s on 16 vCPUs (AMD EPYC).", "r²SCAN+rVV10 relaxation of a slab in our DFT code, 7 runs (70 to 160 atoms): 33 to 577 s each on 16 vCPUs (AMD EPYC, Intel Xeon).", "r²SCAN+rVV10 single point of a slab in our DFT code, 7 runs (70 to 160 atoms): 94 to 715 s each on 16 vCPUs (AMD EPYC, Intel Xeon)."]}